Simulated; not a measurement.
{"formula": "Ta4NbCr", "space_group": "P4/mmm", "property": "relaxed structure and formation energy", "method": {"name": "r²SCAN", "program": "dft", "known_error": "On magnetic metals in our tests, it missed measured formation enthalpies by 0.08 eV per atom and volumes by 2% on average. Its competing phases and elements may have used any of our builds. Put on one zero, their energies agreed within 0.13 meV per atom in nine of ten, but about one magnetic run in fifty ended in another state."}, "notes": ["A learned potential took the relaxation's first steps, and DFT finished it. No distortion of lower symmetry was looked for, except any that an order of spins or orbitals brings, so the crystal may be unstable against one.", "The values with spin–orbit coupling rest on a further run, with no atom moved and the spins started along c. All the others leave it out.", "The hull is built from a list of measured and predicted phases of these elements, in the same method. Most of those were relaxed by a learned potential and then loosely by DFT, which in a few left the potential's cell as it was.", "In our tests the cohesive energies of 22 transition metals missed by 0.4 eV per atom on average, and a compound carries its elements' errors in proportion.", "The states at the Fermi level are averaged over about 0.1 eV.", "A label such as Ta1 counts that element's sites, in the structure's order.", "The formation energy is relative to bcc Ta, bcc Nb and antiferromagnetic bcc Cr.", "Our list of phases has no other structure of this formula, so none was compared.", "r²SCAN puts the magnetic metals Cr, Fe and Co too low in energy beside many of their compounds, so one that has been made can seem unstable, most of all where that element is among its competing phases. In our tests, the formation energies of CoSb, Co₂P, Zr₂Co, HfCo₂, FeGe, FeSi and Cr₃Si lay about 0.1 to 0.2 eV per atom above measured ones, but those of Pt's alloys with Cr or Fe (CrPt₃, FePt, FePt₃ and Fe₃Pt) lay about as far below.", "r²SCAN can give a metal moments that are too large, or that the real one lacks, and can choose the wrong order."], "caution": "Some of these results are doubtful; see the notes after them.", "values": {"formation_energy_eV_per_atom": 0.054, "energy_above_hull_meV_per_atom": 61, "cohesive_energy_eV_per_atom": 6.9, "band_gap_eV": 0.0, "states_at_fermi_level_per_eV_per_atom": 1.08, "unenhanced_sommerfeld_coefficient_mJ_per_K2_per_mol_of_atoms": 2.55, "density_g_per_cm3": 14.15, "volume_Å3_per_atom": 16.99, "magnetic_order": "ferromagnetic", "kind_of_order_is_decided_in_this_method": false, "net_moment_μB_per_formula_unit": 0.71, "formation_energy_with_spin_orbit_eV_per_atom": 0.048, "band_gap_with_spin_orbit_eV": 0.0, "states_at_fermi_level_with_spin_orbit_per_eV_per_atom": 1.09, "dimensions_of_bonding": 3, "is_polar": false, "nearest_neighbours_Å": {"Ta–Cr": 2.72, "Ta–Nb": 2.83}, "neighbours": {"Ta1": "4 Cr at 2.72 Å, 9 Ta (4 at 2.87, 1 at 2.98 and 4 at 3.21 Å) and 1 Nb at 3.44 Å", "Ta2": "4 Nb at 2.83 Å, 9 Ta (4 at 2.87, 4 at 3.21 and 1 at 3.36 Å) and 1 Cr at 3.25 Å", "Nb": "10 Ta (8 at 2.83 and 2 at 3.44 Å) and 4 Nb at 3.21 Å", "Cr": "10 Ta (8 at 2.72 and 2 at 3.25 Å) and 4 Cr at 3.21 Å"}, "lowest_mixture_of_other_formulas": [{"formula": "Ta", "space_group": "P-42_1m", "share_of_atoms": 0.556, "formation_energy_eV_per_atom": -0.01, "lies_below_the_elements_reference": true, "structure_is_from": "the Materials Project"}, {"formula": "Ta2Nb3", "space_group": "C2/m", "share_of_atoms": 0.278, "formation_energy_eV_per_atom": -0.005, "structure_is_by_analogy": true}, {"formula": "Cr", "share_of_atoms": 0.167}], "energy_above_that_mixture_meV_per_atom": 61}, "structure": {"cell": {"a": 3.214, "c": 9.865}, "sites": [["Ta", "2g", 0, 0, 0.3488], ["Ta", "2h", 0.5, 0.5, 0.1705], ["Nb", "1a", 0, 0, 0], ["Cr", "1d", 0.5, 0.5, 0.5]], "relaxed_in": "r²SCAN", "before_relaxation": {"source": "a calculated one from the Alexandria database", "space_group": "P4/mmm", "cell": {"a": 3.222, "c": 9.907}, "sites": [["Ta", "2g", 0, 0, 0.3488], ["Ta", "2h", 0.5, 0.5, 0.1713], ["Nb", "1a", 0, 0, 0], ["Cr", "1d", 0.5, 0.5, 0.5]]}}, "notes_on_the_results": {"notes": ["The magnetic order is undecided, since the lowest states are too close to rank with confidence."]}, "run_times": {"relaxation_and_ground_state": ["The learned potential PET-OMat, first guess at the structure, which DFT may not use (6 atoms): 7 s on 4 vCPUs (AMD EPYC).", "r²SCAN single point, 15 runs: from 6 s (6 atoms, 324 k-points, light settings) to 56 s (12 atoms, 200 k-points, spin-polarised, light settings) on 4 vCPUs (AMD EPYC), summing to 4.9 min.", "r²SCAN single point, 2 runs (spin-polarised): 19 s (12 atoms, 484 k-points) and 26 s (24 atoms, 96 k-points, light settings) on 16 vCPUs (AMD EPYC).", "r²SCAN relaxation, 6 runs (spin-polarised): from 8 s (6 atoms, 864 k-points, 4 steps) to 24 s (12 atoms, 484 k-points, 4 steps) on 16 vCPUs (AMD EPYC), summing to 82 s.", "r²SCAN single point, 2 runs (12 atoms, spin-polarised, light settings): 26 s (200 k-points) and 40 s (192 k-points) on 4 vCPUs (AMD EPYC).", "r²SCAN single point (24 atoms, 96 k-points, spin-polarised, light settings): 36 s on 16 vCPUs (AMD EPYC).", "r²SCAN single point with band energies (6 atoms, 864 k-points, bands at 211 k-points, spin-polarised): 7 s on 16 vCPUs (AMD EPYC).", "r²SCAN single point with density of states (6 atoms, 243 k-points, 1,944-point k-mesh for the density of states, spin-polarised): 10 s on 16 vCPUs (AMD EPYC).", "r²SCAN+SOC single point with density of states (6 atoms, 243 k-points, 1,944-point k-mesh for the density of states): 20 s on 16 vCPUs (AMD EPYC).", "Together these used 78 vCPU-minutes."]}}